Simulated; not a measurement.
{"formula": "Zn3In2S6", "space_group": "P3m1", "property": "Pockels effect", "method": {"name": "r²SCAN perturbation theory for χ⁽²⁾, the Raman tensors and the Born charges, and r²SCAN+rVV10 finite displacements for the vibrations at Γ, in a clamped cell at 0 K and at low optical frequency", "program": "The DFT code, with our own scripts for combining those by Veithen, Gonze and Ghosez's formula", "known_error": "The error of these figures isn't known, since our tests against measurement counted no such run."}, "caution": "Some of these results are doubtful; see the notes after them.", "values": {"largest_r_pm_per_V": null, "largest_n3r_pm_per_V": null, "largest_n3r_over_the_permittivity_along_the_field_pm_per_V": null}, "structure": {"cell": {"a": 3.859, "c": 18.157}, "sites": [["Zn", "1a", 0, 0, 0], ["Zn", "1a", 0, 0, 0.4221], ["Zn", "1b", "1/3", "2/3", 0.5892], ["In", "1b", "1/3", "2/3", 0.1845], ["In", "1c", "2/3", "1/3", 0.7957], ["S", "1a", 0, 0, 0.2401], ["S", "1a", 0, 0, 0.556], ["S", "1a", 0, 0, 0.8764], ["S", "1b", "1/3", "2/3", 0.0461], ["S", "1b", "1/3", "2/3", 0.3847], ["S", "1b", "1/3", "2/3", 0.7232]], "relaxed_in": "r²SCAN+rVV10", "starting_structure": "a calculated one from the Materials Project"}, "ground_state": {"method": "r²SCAN+rVV10", "program": "dft", "energy_above_hull_meV_per_atom": 78, "magnetic_order": "none"}, "notes_on_the_results": {"notes": ["This run failed a check, so its figures are only in these notes, as calculated, and aren't given as values. In r²SCAN+rVV10 the least direct gap is only 0.32 eV, under our limit of 0.7 eV, below which a response of third order depends strongly on the gap, and may not be converged.", "The electrons' response keeps r²SCAN's own gap, which is about 0.3 eV on its k-mesh, though a mesh can miss the band edges. The cell is clamped, as above its acoustic resonances, so the part that a piezoelectric strain adds is left out.", "r in pm/V, with its electrons' and its ions' parts in brackets, and x along a and z along c: r₁₃ = −14.5 (−8.70, −5.85), r₂₂ = −11.1 (−10.3, −0.71), r₅₁ = −10.6 (−8.00, −2.60), r₃₃ = +2.89 (+4.97, −2.08), and symmetry gives the rest.", "The largest coefficient for any polarisation of the light and direction of the field is 20.8 pm/V, for light polarised at θ = 69° from z and φ = −30° from x, and a field at θ = 53° from z and φ = −30° from x. The clamped permittivity along that field is 12.5.", "Of that coefficient, taken as positive, the electrons give +15.7 pm/V and the ions +5.09. The ions' largest parts come from the vibrations at 253 cm⁻¹ (+2.14 pm/V, with its kinetic energy 86% on S), 84 cm⁻¹ (−1.59 pm/V, with 41% on Zn, 30% on In and 29% on S) and 32 cm⁻¹ (+1.39 pm/V, with 50% on In, 26% on S and 24% on Zn).", "The electrons' refractive index n at low frequency is 2.661 for light polarised across c and 2.776 along it. A field E changes the refractive index n by −n³rE/2.", "The product n³r reaches 398 pm/V, for about the same light and field as r.", "The ratio of n³r to the clamped permittivity along the field reaches 32.1 pm/V, for about the same light and field as n³r.", "The remaining notes are on the crystal's structure and ground state.", "In r²SCAN+rVV10, a gap as narrow as this crystal's is often half the real one, or less."]}, "run_times": {"this_property": ["r²SCAN DFPT Raman tensors and χ⁽²⁾ with their ground state (11 atoms, 72 k-points, 1,296-point k-mesh for the density and further k-points of its own for the field's response): 12 min on 16 vCPUs (AMD EPYC).", "r²SCAN+rVV10 finite-difference Γ-point phonons with their ground state (11 atoms, 200 k-points): 1.9 min on 16 vCPUs (AMD EPYC).", "r²SCAN DFPT permittivity and Born charges with their ground state (11 atoms, 200 k-points, further k-points of its own for the field's response): 32 s on 16 vCPUs (AMD EPYC).", "Together these used 4.0 vCPU-hours."]}}